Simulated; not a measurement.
{"material": "Ag(001) on N-ended Ti₃AlN(111) (antiperovskite structure)", "family": "metal films on conducting carbides and nitrides", "design": {"metal": "Ag(001)", "substrate": "Ti3AlN(111):N"}, "interface": "Ag(001) on N-ended Ti₃AlN(111) (antiperovskite structure)", "metal_structure": "fcc", "model": "A clean film on a clean face, at 0 K. It is strained to a common cell with at least six of its atoms to a layer, and never to a smaller one or a multiple of that, even where the two lattices match, so it usually meets the face at many different sites. The work of adhesion is the work to part them, or twice the metal's surface energy if that is less. The contact angle follows from it by the Young–Dupré equation.", "method": "r²SCAN+rVV10 with PAW at 450 eV, in the DFT code. The learned potential PET-MAD searched for the face's reconstruction and the film's placing, and DFT relaxed the lowest that it found, with the ceramic's lower half held and the film's outer layers rigid. There is no dipole correction. Each material's crystal and surface energy, and an insulator's band edges, were calculated once beforehand, and aren't among this design's timed runs.", "check_against_measurements": {"summary": "The work of adhesion was compared with published wetting, mostly read at second hand (Samsonov 1980, Xiao 1996, Nicholas 1998, Frage 2002, and others). Nearly all is of liquid drops, whose works were divided by 0.78, the median ratio of the liquids' measured tensions to the calculated surface energies. Only six pairs on these crystals were scored, too few for a verdict. Changes between Ag, Cu, Co and Ni on TiN were 0.89 J/m² off, against 1.68 for predicting none. The one change of substrate was 2.7 J/m² off, against a single doubtful angle for Co on ZrN, so the least change is supported only for a change of metal. On TiN and TiC, Ag, Cu, Co and Sn came out 0.5 to 1.2 J/m² too high. Pairs that reacted in the laboratory or were disputed were left out, though some are allowed here, such as Co on TiC. The angle was not scored, and the height is unchecked. Those six are all on the rock salt structure. Two that were found later, Cu on Mo₂C and Ag on Ti₂SnC, were missed by 0.1 and 0.2 J/m². The second was calculated to wet fully, so its value is just twice silver's surface energy. The other structures are unchecked, as are films of Sb, Bi and compounds.", "properties": {"work of adhesion": {"bar": "missed, with an error in a change of 1.30 J/m² where at most 0.45 was allowed, on 4 independent changes where 8 were needed", "least_change_taken_as_resolved": "1.5 J/m²"}}}, "warnings": ["This face's ending names its highest atoms, or an ionic crystal's highest cation, which needn't make up its whole outer plane."], "caution": "Some of these results are doubtful; see the notes after them.", "work_of_adhesion_J_per_m2": 1.97, "work_to_part_J_per_m2": 1.97, "work_to_part_before_sides_relax_J_per_m2": 2.17, "work_to_part_by_PET_MAD_J_per_m2": 1.53, "given_back_as_sides_relax_J_per_m2": {"film": 0.15, "ceramic": 0.06}, "contact_angle_degrees": 59, "metal_surface_energy_J_per_m2": 1.29, "ceramic_surface_energy_mean_of_both_faces_J_per_m2": 2.46, "first_layer_above_highest_ceramic_atom_angstrom": 1.68, "first_layer_to_nearest_ceramic_atom": {"Ag–Ti": {"least_angstrom": 2.75, "mean_angstrom": 2.98, "film_atoms": 14, "film_atoms_near_the_least": 10, "near_means_within_angstrom": 0.35}, "Ag–Al": {"least_angstrom": 2.62, "mean_angstrom": 3.41, "film_atoms": 14, "film_atoms_near_the_least": 6, "near_means_within_angstrom": 0.35}, "Ag–N": {"least_angstrom": 2.14, "mean_angstrom": 2.9, "film_atoms": 14, "film_atoms_near_the_least": 4, "near_means_within_angstrom": 0.35}}, "in_the_top_angstrom_of_a_cell_of_the_bare_face": "1 N, 3 Ti and 1 Al", "area_angstrom2": 116.7, "film_principal_strains": [0.0072, -0.0031], "angle_as_laid_between_film_shortest_in_plane_bond_and_face_shortest_repeat_degrees": 0.0, "k_mesh": [4, 2, 1], "crystals": ["Ti₃AlN is indexed in Pm-3m, with a = 4.105 Å, as DFT relaxed it. It started from the Materials Project's entry mp-10675, which PET-MAD relaxed first."], "structure_relaxed_by_PET_MAD": {"cell_angstrom": [[5.805, 0.0, 0.0], [0.0, 20.109, 0.0], [0.0, 0.0, 27.144]], "elements": ["Ti", "Ti", "Ti", "Ti", "Ti", "Ti", "Ti", "Ti", "Ti", "Ti", "Ti", "Ti", "Al", "Al", "Al", "Al", "N", "N", "N", "N", "Ti", "Ti", "Ti", "Ti", "Ti", "Ti", "Ti", "Ti", "Ti", "Ti", "Ti", "Ti", "Al", "Al", "Al", "Al", "N", "N", "N", "N", "Ti", "Ti", "Ti", "Ti", "Ti", "Ti", "Ti", "Ti", "Ti", "Ti", "Ti", "Ti", "Al", "Al", "Al", "Al", "N", "N", "N", "N", "Ti", "Ti", "Ti", "Ti", "Ti", "Ti", "Ti", "Ti", "Ti", "Ti", "Ti", "Ti", "Al", "Al", "Al", "Al", "N", "N", "N", "N", "Ag", "Ag", "Ag", "Ag", "Ag", "Ag", "Ag", "Ag", "Ag", "Ag", "Ag", "Ag", "Ag", "Ag", "Ag", "Ag", "Ag", "Ag", "Ag", "Ag", "Ag", "Ag", "Ag", "Ag", "Ag", "Ag", "Ag", "Ag", "Ag", "Ag", "Ag", "Ag", "Ag", "Ag", "Ag", "Ag", "Ag", "Ag", "Ag", "Ag", "Ag", "Ag", "Ag", "Ag", "Ag", "Ag", "Ag", "Ag", "Ag", "Ag", "Ag", "Ag", "Ag", "Ag", "Ag", "Ag"], "positions_angstrom": [[5.802, 11.725, 5.724], [2.899, 16.752, 5.724], [5.802, 1.67, 5.724], [2.899, 6.698, 5.724], [1.448, 14.24, 5.719], [4.351, 19.267, 5.719], [1.448, 4.186, 5.719], [4.351, 9.213, 5.719], [4.349, 14.24, 5.721], [1.447, 19.267, 5.721], [4.349, 4.186, 5.721], [1.447, 9.213, 5.721], [2.9, 11.726, 5.5], [5.802, 16.753, 5.5], [2.9, 1.672, 5.5], [5.802, 6.699, 5.5], [5.803, 13.405, 6.836], [2.901, 18.432, 6.836], [5.803, 3.35, 6.836], [2.901, 8.377, 6.836], [2.902, 10.059, 8.025], [5.804, 15.086, 8.025], [2.902, 0.004, 8.025], [5.804, 5.032, 8.025], [4.348, 12.564, 8.024], [1.446, 17.591, 8.024], [4.348, 2.51, 8.024], [1.446, 7.537, 8.024], [1.455, 12.564, 8.024], [4.358, 17.591, 8.024], [1.455, 2.509, 8.024], [4.358, 7.536, 8.024], [5.804, 10.053, 7.974], [2.901, 15.08, 7.974], [5.804, 20.108, 7.974], [2.901, 5.026, 7.974], [2.902, 11.73, 9.207], [0.0, 16.757, 9.207], [2.902, 1.676, 9.207], [0.0, 6.703, 9.207], [2.906, 13.401, 10.407], [0.001, 18.38, 10.486], [2.902, 3.309, 10.466], [0.003, 8.366, 10.405], [1.451, 10.894, 10.403], [4.369, 15.895, 10.434], [1.462, 0.785, 10.395], [4.352, 5.83, 10.363], [4.361, 10.9, 10.391], [1.45, 15.901, 10.418], [4.348, 0.789, 10.381], [1.451, 5.83, 10.352], [0.006, 13.396, 10.395], [2.905, 18.411, 10.392], [0.001, 3.347, 10.329], [2.907, 8.392, 10.339], [5.801, 10.04, 11.596], [2.905, 15.051, 11.63], [5.8, 20.094, 11.616], [2.894, 5.03, 11.588], [5.797, 11.644, 12.855], [2.891, 16.722, 12.816], [5.789, 1.767, 12.644], [2.88, 6.782, 12.637], [1.478, 14.237, 12.892], [4.38, 19.427, 12.96], [1.468, 4.345, 12.886], [4.373, 9.24, 12.837], [4.279, 14.221, 12.936], [1.372, 19.42, 12.994], [4.289, 4.35, 12.913], [1.391, 9.236, 12.862], [2.902, 11.705, 12.69], [5.803, 16.739, 12.802], [2.894, 1.74, 12.756], [5.793, 6.747, 12.691], [5.799, 13.361, 13.709], [2.884, 18.447, 13.555], [5.784, 3.392, 13.573], [2.891, 8.383, 13.703], [2.814, 18.18, 15.667], [2.864, 15.296, 15.304], [2.745, 12.458, 15.268], [2.854, 9.634, 15.547], [1.385, 6.531, 15.076], [2.857, 4.006, 15.397], [2.809, 21.16, 15.325], [5.724, 18.109, 15.283], [5.763, 15.367, 15.375], [5.628, 12.39, 15.678], [5.764, 9.574, 15.316], [4.385, 6.554, 15.075], [5.755, 3.91, 15.662], [5.713, 20.882, 15.288], [4.283, 19.648, 17.514], [4.298, 16.732, 17.512], [4.22, 13.907, 17.521], [4.238, 10.984, 17.56], [4.292, 8.11, 17.49], [4.262, 5.281, 17.572], [4.266, 2.365, 17.482], [1.338, 19.644, 17.508], [1.362, 16.725, 17.519], [1.378, 13.891, 17.508], [1.368, 10.991, 17.525], [1.348, 8.112, 17.476], [1.392, 5.28, 17.584], [1.389, 2.362, 17.495], [2.816, 18.183, 19.606], [2.816, 15.31, 19.606], [2.816, 12.438, 19.606], [2.816, 9.565, 19.606], [2.816, 6.692, 19.606], [2.816, 3.82, 19.606], [2.816, 21.056, 19.606], [5.719, 18.183, 19.606], [5.719, 15.31, 19.606], [5.719, 12.438, 19.606], [5.719, 9.565, 19.606], [5.719, 6.692, 19.606], [5.719, 3.82, 19.606], [5.719, 21.056, 19.606], [4.268, 19.62, 21.644], [4.268, 16.747, 21.644], [4.268, 13.874, 21.644], [4.268, 11.002, 21.644], [4.268, 8.129, 21.644], [4.268, 5.256, 21.644], [4.268, 2.383, 21.644], [1.365, 19.62, 21.644], [1.365, 16.747, 21.644], [1.365, 13.874, 21.644], [1.365, 11.002, 21.644], [1.365, 8.129, 21.644], [1.365, 5.256, 21.644], [1.365, 2.383, 21.644]]}, "structure_relaxed_by_DFT": {"cell_angstrom": [[5.805, 0.0, 0.0], [0.0, 20.109, 0.0], [0.0, 0.0, 27.144]], "elements": ["Ti", "Ti", "Ti", "Ti", "Ti", "Ti", "Ti", "Ti", "Ti", "Ti", "Ti", "Ti", "Al", "Al", "Al", "Al", "N", "N", "N", "N", "Ti", "Ti", "Ti", "Ti", "Ti", "Ti", "Ti", "Ti", "Ti", "Ti", "Ti", "Ti", "Al", "Al", "Al", "Al", "N", "N", "N", "N", "Ti", "Ti", "Ti", "Ti", "Ti", "Ti", "Ti", "Ti", "Ti", "Ti", "Ti", "Ti", "Al", "Al", "Al", "Al", "N", "N", "N", "N", "Ti", "Ti", "Ti", "Ti", "Ti", "Ti", "Ti", "Ti", "Ti", "Ti", "Ti", "Ti", "Al", "Al", "Al", "Al", "N", "N", "N", "N", "Ag", "Ag", "Ag", "Ag", "Ag", "Ag", "Ag", "Ag", "Ag", "Ag", "Ag", "Ag", "Ag", "Ag", "Ag", "Ag", "Ag", "Ag", "Ag", "Ag", "Ag", "Ag", "Ag", "Ag", "Ag", "Ag", "Ag", "Ag", "Ag", "Ag", "Ag", "Ag", "Ag", "Ag", "Ag", "Ag", "Ag", "Ag", "Ag", "Ag", "Ag", "Ag", "Ag", "Ag", "Ag", "Ag", "Ag", "Ag", "Ag", "Ag", "Ag", "Ag", "Ag", "Ag", "Ag", "Ag"], "positions_angstrom": [[5.802, 11.725, 5.724], [2.899, 16.752, 5.724], [5.802, 1.67, 5.724], [2.899, 6.698, 5.724], [1.448, 14.24, 5.719], [4.351, 19.267, 5.719], [1.448, 4.186, 5.719], [4.351, 9.213, 5.719], [4.349, 14.24, 5.721], [1.447, 19.267, 5.721], [4.349, 4.186, 5.721], [1.447, 9.213, 5.721], [2.9, 11.726, 5.5], [5.802, 16.753, 5.5], [2.9, 1.672, 5.5], [5.802, 6.699, 5.5], [5.803, 13.405, 6.836], [2.901, 18.432, 6.836], [5.803, 3.35, 6.836], [2.901, 8.377, 6.836], [2.902, 10.059, 8.025], [5.804, 15.086, 8.025], [2.902, 0.004, 8.025], [5.804, 5.032, 8.025], [4.348, 12.564, 8.024], [1.446, 17.591, 8.024], [4.348, 2.51, 8.024], [1.446, 7.537, 8.024], [1.455, 12.564, 8.024], [4.358, 17.591, 8.024], [1.455, 2.509, 8.024], [4.358, 7.536, 8.024], [5.804, 10.053, 7.974], [2.901, 15.08, 7.974], [5.804, 20.108, 7.974], [2.901, 5.026, 7.974], [2.902, 11.73, 9.207], [0.0, 16.757, 9.207], [2.902, 1.676, 9.207], [0.0, 6.703, 9.207], [2.892, 13.402, 10.399], [-0.004, 18.388, 10.462], [2.902, 3.32, 10.42], [-0.008, 8.373, 10.394], [1.44, 10.893, 10.386], [4.356, 15.898, 10.425], [1.454, 0.798, 10.387], [4.346, 5.836, 10.342], [4.344, 10.891, 10.39], [1.436, 15.901, 10.419], [4.351, 0.798, 10.38], [1.454, 5.837, 10.338], [-0.011, 13.4, 10.411], [2.899, 18.425, 10.414], [-0.004, 3.345, 10.377], [2.893, 8.384, 10.359], [5.79, 10.048, 11.594], [2.883, 15.052, 11.631], [5.8, 20.091, 11.614], [2.895, 5.022, 11.566], [5.785, 11.634, 12.855], [2.881, 16.684, 12.841], [5.789, 1.702, 12.717], [2.889, 6.718, 12.646], [1.476, 14.229, 12.881], [4.385, 19.385, 12.904], [1.48, 4.29, 12.827], [4.377, 9.222, 12.824], [4.262, 14.223, 12.89], [1.364, 19.378, 12.94], [4.286, 4.287, 12.845], [1.388, 9.219, 12.826], [2.881, 11.69, 12.683], [5.785, 16.743, 12.788], [2.892, 1.725, 12.701], [5.792, 6.718, 12.667], [5.774, 13.365, 13.643], [2.884, 18.44, 13.501], [5.792, 3.39, 13.536], [2.882, 8.359, 13.62], [2.825, 18.18, 15.627], [2.831, 15.289, 15.28], [2.85, 12.47, 15.221], [2.85, 9.651, 15.464], [1.385, 6.526, 15.033], [2.854, 3.999, 15.338], [2.817, 21.153, 15.228], [5.738, 18.102, 15.233], [5.73, 15.36, 15.289], [5.749, 12.387, 15.635], [5.758, 9.579, 15.274], [4.402, 6.53, 15.031], [5.747, 3.92, 15.621], [5.722, 20.862, 15.299], [4.29, 19.64, 17.456], [4.299, 16.721, 17.445], [4.252, 13.892, 17.443], [4.265, 10.984, 17.471], [4.295, 8.113, 17.404], [4.258, 5.273, 17.521], [4.258, 2.355, 17.402], [1.355, 19.637, 17.455], [1.348, 16.721, 17.444], [1.405, 13.899, 17.441], [1.405, 10.984, 17.472], [1.359, 8.114, 17.404], [1.392, 5.273, 17.524], [1.397, 2.352, 17.407], [2.822, 18.182, 19.494], [2.822, 15.31, 19.494], [2.822, 12.437, 19.494], [2.822, 9.564, 19.494], [2.822, 6.691, 19.494], [2.822, 3.819, 19.494], [2.822, 21.055, 19.494], [5.724, 18.182, 19.494], [5.724, 15.31, 19.494], [5.724, 12.437, 19.494], [5.724, 9.564, 19.494], [5.724, 6.691, 19.494], [5.724, 3.819, 19.494], [5.724, 21.055, 19.494], [4.273, 19.619, 21.532], [4.273, 16.746, 21.532], [4.273, 13.873, 21.532], [4.273, 11.0, 21.532], [4.273, 8.128, 21.532], [4.273, 5.255, 21.532], [4.273, 2.382, 21.532], [1.37, 19.619, 21.532], [1.37, 16.746, 21.532], [1.37, 13.873, 21.532], [1.37, 11.0, 21.532], [1.37, 8.128, 21.532], [1.37, 5.255, 21.532], [1.37, 2.382, 21.532]]}, "notes_on_the_results": {"warnings": ["The first layer's atoms have moved sideways against one another by 0.5 Å in rms, so that layer has turned or rearranged under the rest of the film, and the results are for that structure. In PET-MAD this placing takes 1.53 J/m² to part, against a median of 1.51 for all 16."]}, "run_times": ["search of a film's placings with PET-MAD (136 atoms): 128 s on 16 vCPUs (AMD EPYC).", "r²SCAN+rVV10 relaxation of a slab, 5 runs (56 to 136 atoms): 55 to 407 s each on 16 vCPUs (AMD EPYC)."]}